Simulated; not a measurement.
{"formula": "TlPdPuS3", "space_group": "Cmcm", "property": "Bader charges", "method": {"name": "r²SCAN, with Bader's analysis of the density", "program": "our DFT code", "known_error": "In our tests on over 100 crystals, our DFT code's and VASP's mean charges of an element differed by 0.01 e in the median, and by about 0.3 e at most, in perchlorates, where our DFT code's match a calculation with all the electrons."}, "notes": ["A Bader charge is not an oxidation state: in a salt it's usually smaller, and in an alloy it also counts how the atoms share the space.", "Our own script averages the atoms' charges, and gives any maximum of the density on a bond between two like atoms of a non-metal or metalloid to those atoms.", "Electrons between the atoms, as in an electride, count as an atom's unless the density has a maximum there.", "The values leave out spin–orbit coupling.", "The remaining notes are on the crystal's structure and ground state.", "A partly filled 5f shell has several states in r²SCAN, and a calculation can end in one that is up to 0.1 eV per atom above the lowest, with another gap and another ranking of the magnetic orders.", "r²SCAN puts the filled 5f levels of plutonium too high and the empty ones too low, which can close a gap.", "r²SCAN can give a metal moments that are too large, or that the real one lacks, and can choose the wrong order."], "caution": "The crystal's structure or ground state is in some doubt; see the notes after the results.", "structure": {"cell": {"a": 4.057, "b": 13.28, "c": 10.421}, "sites": [["Tl", "4c", 0, 0.26, 0.25], ["Pd", "4c", 0, 0.5729, 0.25], ["Pu", "4a", 0, 0, 0], ["S", "4c", 0, 0.9575, 0.25], ["S", "8f", 0, 0.3699, 0.5332]], "relaxed_in": "r²SCAN", "starting_structure": "a calculated one from the Alexandria database"}, "values": {"mean_charges_e": {"Tl": 0.63, "Pd": 0.16, "Pu": 1.88, "S": -0.89}, "mean_basin_volumes_Å3": {"Tl": 28.4, "Pd": 18.1, "Pu": 18.4, "S": 25.2}}, "ground_state": {"method": "r²SCAN", "program": "our DFT code", "energy_above_hull_meV_per_atom": 77, "magnetic_order": "antiferromagnetic"}, "notes_on_the_results": {"notes": ["The remaining notes are on the crystal's structure and ground state.", "The ground state's moments on plutonium are the spins alone, without the orbital moments that spin–orbit coupling brings. The real moments on plutonium, and their order, may be quite different, or they may vanish.", "Spin–orbit coupling takes the ground state's density of states at the Fermi level from 0.21 to 0.28 per eV per atom."]}, "run_times": {"this_property": ["Our DFT code, r²SCAN single point with Bader charges (24 atoms, 162 k-points, spin-polarised): 1.9 min on 16 vCPUs (Intel Xeon)."]}}